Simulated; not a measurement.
{"formula": "PdPt2Sn4", "space_group": "R-3m", "property": "plasma frequency and Fermi velocity", "method": {"name": "r²SCAN", "program": "The DFT code and BoltzTraP2 26.3.1", "known_error": "In our tests on 28 metals, its plasma frequencies missed the measured ones by 13% in the median and were mostly too high, most of all in the magnets Fe and FeSn, at 1.7 and 2.6 times the measured."}, "notes": ["BoltzTraP2 interpolated the bands from 144 irreducible k-points. The sums over the Fermi surface are at 300 K, without spin–orbit coupling. The plasma frequency is Drude's, unscreened. All electrons are taken to have one mean free path λ, which isn't calculated. Correlations that make electrons heavier are left out."], "structure": {"cell": {"a": 4.296, "c": 27.89}, "sites": [["Pd", "3a", 0, 0, 0], ["Pt", "6c", 0, 0, 0.0984], ["Sn", "6c", 0, 0, 0.2001], ["Sn", "6c", 0, 0, 0.3808]], "relaxed_in": "r²SCAN", "starting_structure": "a calculated one from the Alexandria database"}, "values": {"plasma_frequency_eV": 6.21, "rms_fermi_velocity_1e5_m_per_s": 10.2, "resistivity_times_mean_free_path_1e-16_ohm_m2": 13.2, "lowest_plasma_frequency_eV": 4.4, "highest_plasma_frequency_eV": 6.94, "resistivity_times_mean_free_path_along_best_axis_1e-16_ohm_m2": 10.6, "resistivity_times_mean_free_path_along_worst_axis_1e-16_ohm_m2": 26.0}, "ground_state": {"method": "r²SCAN", "program": "dft", "energy_above_hull_meV_per_atom": 7, "magnetic_order": "none"}, "notes_on_the_results": {"notes": ["The plasma frequency is 6.94 eV in the ab plane and 4.40 along c, with a root mean square of 6.21. On their own k-mesh, these sums have 0.30 states per eV and atom at the Fermi level.", "The resistivity times λ is 10.6 × 10⁻¹⁶ Ω m² in the ab plane and 26.0 along c, with a harmonic mean of 13.2."]}, "run_times": {"this_property": ["r²SCAN single point with band energies, 2 runs (7 atoms, 392 k-points): 16 s (bands at 66 k-points) and 23 s (bands at 144 k-points) on 4 vCPUs (AMD EPYC).", "r²SCAN single point with band energies (7 atoms, 392 k-points, bands at 320 k-points): 13 s on 16 vCPUs (AMD EPYC).", "BoltzTraP2, band interpolation and Boltzmann transport, 2 runs (7 atoms, 6 bands): 11 s (66 irreducible k-points) and 12 s (144 irreducible k-points) on 4 vCPUs (AMD EPYC).", "Together these used 7.6 vCPU-minutes."]}}